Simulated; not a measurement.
{"formula": "C6H10GdN3O11P2", "space_group": "C2/c", "property": "refractive index and optical absorption", "method": {"name": "r²SCAN+rVV10 by independent particles, moved to HSE06's gap, without excitons, local fields, phonons or spin–orbit coupling", "program": "dft", "known_error": "We have no test on magnets, and in our tests on 54 other crystals with direct gaps over 1.2 eV, it missed the refractive index measured below the gap by 3% on average."}, "notes": ["The nitrate ion also absorbs light near 4.1 eV, by an excitation within the ion, which a band gap leaves out (in water at 303 nm: Holliman et al., 2017, Sci. Rep. 7, 11105).", "Coordinates of k are in the reciprocal axes of the conventional cell.", "The remaining notes are on the crystal's structure and ground state.", "The gap in r²SCAN+rVV10 is typically 20 to 30% too narrow, by our tests.", "r²SCAN+rVV10 can choose the wrong magnetic order, or give one to a crystal that really has none."], "caution": "Some of these results are doubtful; see the notes after them.", "values": {"refractive_index_at_long_wavelengths": 1.64, "electronic_permittivity": 2.7, "refractive_index_at_589_nm": 1.66, "refractive_index_at_589_nm_by_polarisation": {"along b": 1.61, "at 11° from c": 1.65, "at 29° from a": 1.73}, "birefringence_at_long_wavelengths": 0.107, "birefringence_at_589_nm": 0.117, "abbe_number": 47, "onset_of_direct_absorption_at_1_per_μm_eV": 4.99, "onset_above_band_gap_eV": 0.08, "onset_of_direct_absorption_at_10_per_μm_eV": 6.12, "direct_absorption_at_589_nm_per_μm": 0, "efficiency_of_an_ideal_solar_cell_0.5_μm_thick_by_direct_absorption_percent": 0.0}, "structure": {"cell": {"a": 13.586, "b": 10.675, "c": 9.944, "beta": 107.94}, "sites": [["Gd", "4e", 0, 0.1365, 0.25], ["C", "8f", 0.1414, 0.237, 0.9252], ["C", "8f", 0.1785, 0.2548, 0.6972], ["C", "8f", 0.182, 0.2365, 0.083], ["P", "8f", 0.1539, 0.0989, 0.6198], ["O", "4e", 0, 0.5378, 0.25], ["O", "8f", 0.0638, 0.361, 0.3471], ["O", "8f", 0.0772, 0.0336, 0.6764], ["O", "8f", 0.1176, 0.2243, 0.1477], ["O", "8f", 0.127, 0.1139, 0.4621], ["O", "8f", 0.239, 0.4729, 0.3206], ["N", "4e", 0, 0.4227, 0.25], ["N", "8f", 0.2177, 0.2501, 0.8512], ["H", "8f", 0.0866, 0.315, 0.8952], ["H", "8f", 0.0975, 0.1501, 0.8927], ["H", "8f", 0.1071, 0.3096, 0.6658], ["H", "8f", 0.1829, 0.4354, 0.3502], ["H", "8f", 0.2349, 0.3027, 0.6576]], "relaxed_in": "r²SCAN+rVV10", "starting_structure": "a measured one from the Crystallography Open Database"}, "ground_state": {"method": "r²SCAN+rVV10", "program": "dft", "energy_above_hull_meV_per_atom": 302, "magnetic_order": "ferromagnetic", "kind_of_order_is_decided_in_this_method": false}, "notes_on_the_results": {"notes": ["Every transition is moved up by 1.17 eV, which makes the least direct gap 4.94 eV, as in HSE06. That is also its band gap, to within 0.02 eV.", "The transition across r²SCAN+rVV10's least direct gap, at the zone-boundary point k = (1, 0, 0), is weak: its Kane energy 2|p|²/m is 0.07 eV, as a mean over polarisations. That is summed over the 2 transitions within about 0.03 eV of the lowest. The first transition at that point whose mean Kane energy is 1 eV or more lies 1.22 eV higher.", "Some polarisation reaches 1 per μm at 4.95 eV, but from 5.32 to 5.49 eV none does, and only at 5.93 eV do they all. The first polarisation lies along b and the last at 6° from c, 90° apart. In between, the strongest absorption falls back to 0.10 per μm, at 5.44 eV.", "Up to 12 eV, the mean ε₂, smoothed by 0.1 eV, has peaks of 3.6 at 6.8 eV and 2.2 at 10.4 eV.", "In a magnet one shift for all transitions is crude, and those within an ion's own shell, which colour many such crystals, are missing. Local fields, which are strong in a molecule or a molecular ion, would lower the index most along its bonds, and can halve the birefringence, though they hardly changed a carbonate's. r²SCAN+rVV10 misplaces the f levels of Gd, so the transitions from or to them are unreliable.", "A weaker band lies below the main absorption, and the onset at 1 per μm may be either's.", "The onsets share the error of HSE06's gap. In our tests on crystals other than halides to which it gave 4 to 6 eV, HSE06 missed 14 measured band gaps by 0.4 eV on average, nearly always too narrow, and 28 edges of absorption by as much, either way.", "The remaining notes are on the crystal's structure and ground state.", "The magnetic order is undecided, since the lowest states are too close to rank with confidence."]}, "run_times": {"this_property": ["HSE06 single point with band energies (66 atoms, 9 k-points, bands at 6 k-points, spin-polarised): 92 s on 16 vCPUs (AMD EPYC).", "r²SCAN+rVV10 single point with independent-particle optics (66 atoms, 60 k-points, 30-point k-mesh for the optics, 337 bands, k·p interpolation between the k-points, spin-polarised): 1.8 min on 16 vCPUs (AMD EPYC).", "r²SCAN+rVV10 single point with independent-particle optics (66 atoms, 60 k-points, 1 k-point for the optics, 125 empty bands, spin-polarised): 4.9 min on 16 vCPUs (AMD EPYC).", "Together these used 2.2 vCPU-hours."]}}